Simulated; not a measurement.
{"property": "capture of carriers at a defect's level", "host": "wurtzite AlN", "formula": "AlN", "space_group": "P6_3mc", "defect": "Li on a site of Al next to a vacancy of N", "symbol": "Li_Al–v_N", "level": "(+1/0)", "series": ["Capture at the levels of Li_Al–v_N in wurtzite AlN", "Capture at the (+1/0) level of Li_Al in wurtzite AlN, alone and with a neighbouring defect", "Capture at the (+1/0) level of v_N in wurtzite AlN, alone and with a neighbouring defect"], "method": "Every value is calculated by DFT, and not measured, in our plane-wave PAW DFT code. Each is under its method's name: the screened hybrid HSE06; DD-r²SCAN, which is r²SCAN with a share of 1/ε∞ = 0.236 of unscreened exact exchange; the middle-range hybrid HISS; or plain r²SCAN, whose gap is too narrow. The cell has 160 sites, on r²SCAN's lattice, with one mean-value k-point and smooth cutoffs centred on 480 eV (HSE06 and HISS) and 510 eV (DD-r²SCAN and r²SCAN). Each charge's start came from a search of many sites, shapes and spins in r²SCAN and HSE06, on an earlier build. HSE06 relaxed those starts. To find two states that a downhill path joins, one charge's structure is then given the other charge and relaxed. Each method relaxed both states at those spins, and followed each along the line through the minima, with closed shells kept unpolarised. Lower electronic states were searched for at both minima's structures, and not at the other points. The points take a looser SCF tolerance than the default, which moved a test's energy by under 0.2 meV. Where the carrier leaves its orbital on the defect, the difference of the two curves is extended as a straight line. Levels have Kumagai and Oba's correction (Phys. Rev. B 89, 195205), and count from that method's own band edges. The ions beyond the cell are added, as a second vibration that a point charge displaces, to the relaxation energies, Huang–Rhys factors, light, barriers and cross-sections. Cross-sections follow Alkauskas, Yan and Van de Walle (Phys. Rev. B 90, 075202), on each method's anharmonic curves. All take HSE06's electron–phonon coupling with the bands within 26 meV of the edge, uncorrected for the cell's charge, and a point charge's Sommerfeld factor at HSE06's harmonic mean mass. That analysis is by our own code. There is no spin–orbit coupling, dispersion term, vibrational entropy or narrowing of the gap by vibrations.", "lab_check": {"result": "This kind missed most of the marks that were set before it was compared with measurements. Only its levels passed. The figures are HSE06's, mostly for Si, Ge and GaN, and no gate oxide or silicon nitride was checked.", "levels": "Passed in HSE06 and DD-r²SCAN, and missed in the other two. 55 of 57 were found, and missed by 0.13 eV on average (10% of the gap), and by up to 0.67. DD-r²SCAN's missed by 0.13, HISS's by 0.18 and r²SCAN's by 0.28. Differences within a host missed by 0.14 eV, which is 90% of their mean size, though those over 0.2 eV had the right sign in 93% of pairs. The only three in oxides (Ga₂O₃ and ZnO) were all about 0.4 eV too shallow (34 to 71% of their depth). HSE06's gaps of GaN and AlN are 8% too narrow, and the other hybrids' 5 to 16% too wide. Oxides' gaps may be further off.", "relaxation_energies": "Missed. 20 were too large by 0.17 eV on average (53% of the measured mean), as an offset and not a factor, and the other hybrids' were larger still. In GaN about 0.07 eV of that comes from how the measured ones are defined. Changes within a host were good to 28%, and those over 0.1 eV had the right sign in 96% of pairs. Ten phonon energies were 37% too low, largely as they leave out the ions beyond the cell.", "light": "Missed. All 16 energies were too low, by 0.45 eV on average (17%; DD-r²SCAN's missed by 12% and HISS's by 11%) and by up to 1.3 in ZnO, though changes over 0.2 eV within a host all had the right sign. Ten widths in GaN were within 11% on average, but their order was unreliable.", "cross_sections": "Missed badly. 30 of 44 got a value. The 16 that release under three times their relaxation energy were off by a median factor of 10, and by up to 10⁵. The other 14 were off by a median factor of about 6,000, and by up to 10¹⁰ or more, nearly all too low, as were all 7 at attractive centres.", "barriers": "Missed. The cross-sections' own had a value for only 11, which missed by 0.02 eV on average, or as much as their size. Of the 16 classical barriers on the curves, 8 were under 0.1 eV, and the rest were 0.12 to 2.3 eV. So a high barrier or a small cross-section here doesn't show that the real capture is slow."}, "known_error": "A random sample, of 69 levels of 25 defects, was repeated in HSE06 in a cell about twice as large, at one k-point. In gaps over 2 eV the levels moved by 0.3% of the gap on average, the relaxation energies by 1.5% of their mean and the barriers by 5% of theirs. In narrower gaps those were 1.3%, 7% and 27%, the last mostly in a few cases. Cross-sections typically moved under twofold, but at worst by over 10⁵ (in Ge). By the later, fuller set of those repeats, about one in nine distances between the minima, and one in seven Huang–Rhys factors, moved by 10% or more. Searching 26 crossings in all coordinates changed their barriers by about 20% of their mean, and lowered 5 by over 0.1 eV. In a small cell, VASP's HSE06 repeated 172 sums of the two relaxation energies to 0.3% of their mean in the wider gaps, and to 0.5% in the narrower. In one more it ended in another electronic state, and was 55% higher. A barrier that rests on an extended curve is rough. Searching 61 defects again, with three times the random moves, found a lower state at 7 of their 183 stable charges (4%).", "definitions": "Q is the mass-weighted distance along the straight line from the higher charge's minimum (x = 0) to the lower's (x = 1). A charge's relaxation energy is its energy at the other's structure above its own minimum. Its phonon energy is from the cell's curvature along Q about that minimum, and its Huang–Rhys factor counts the phonons in its relaxation. A barrier on the curves is the least classical energy at which the two states meet, with the carrier at its band's edge. Tunnelling or a crossing off the line can make a real activation energy far lower, and a repulsive centre's field adds to it. Marcus's is (released − λ)²/4λ, for the mean relaxation energy λ, where the two are within twofold. A capture is inverted if it releases more than the final charge's relaxation energy. Light's energies are vertical ones, between the level and that band's edge. They're given where they lie in the gap and both charges keep the carrier on the defect, and don't show that it glows. A width is at half height, for a Gaussian. It takes one vibration along the line for all those in the cell, and so is narrower than they would give wherever soft and stiff ones both take part. A cross-section is for direct capture by many phonons alone, into one final structure, and is the coefficient over √(3kT/m), with the density-of-states mass. It leaves out capture through excited or hydrogen-like states, other vibrations, Auger capture and light, so a real one can be far larger. The carrier is taken to be in its band, though many oxides trap holes by themselves. A host's atom between the sites, with an empty site beside it, has sometimes just swung aside by about 1 Å, with its bonds whole. A small v is a vacancy.", "band_gap_eV": {"HSE06": 5.59, "DD-r²SCAN": 6.65, "HISS": 6.62, "r²SCAN": 4.91}, "level_above_valence_band_eV": {"HSE06": 1.94, "DD-r²SCAN": 2.4, "HISS": 2.46, "r²SCAN": 1.28}, "distance_between_the_minima_u½Å": {"HSE06": 3.01, "DD-r²SCAN": 2.96, "HISS": 2.93, "r²SCAN": 2.99}, "longest_move_of_an_atom_Å": {"HSE06": 0.39, "DD-r²SCAN": 0.38, "HISS": 0.37, "r²SCAN": 0.4}, "part_of_each_relaxation_energy_from_ions_beyond_the_cell_eV": 0.2, "states": [{"charge": 1, "net_spin_μB": 0, "structure_in_HSE06": "One Li lies 0.31 Å from a 4-fold site of Al, with 3 N at 1.92 to 1.94 Å. A 4-fold site of N is empty, 2.20 Å from the Li. Of the host's other atoms, these have drawn together: Al–N from 3.08 to 2.23 Å.", "relaxation_energy_eV": {"HSE06": 1.24, "DD-r²SCAN": 1.31, "HISS": 1.37, "r²SCAN": 1.13}, "phonon_energy_meV": {"HSE06": 32, "DD-r²SCAN": 34, "HISS": 35, "r²SCAN": 32}, "Huang_Rhys_factor": {"HSE06": 34.0, "DD-r²SCAN": 35.0, "HISS": 36.0, "r²SCAN": 31.0}}, {"charge": 0, "net_spin_μB": 1, "structure_in_HSE06": "One Li lies on a 4-fold site of Al, with 3 N at 1.94 to 1.97 Å. A 4-fold site of N is empty, 2.12 Å from the Li.", "relaxation_energy_eV": {"HSE06": 1.35, "DD-r²SCAN": 1.38, "HISS": 1.41, "r²SCAN": 1.3}, "phonon_energy_meV": {"HSE06": 36, "DD-r²SCAN": 37, "HISS": 37, "r²SCAN": 35}, "Huang_Rhys_factor": {"HSE06": 34.0, "DD-r²SCAN": 34.0, "HISS": 34.0, "r²SCAN": 33.0}}], "electron_capture": {"reaction": "Li_Al–v_N(+1) + e⁻ → Li_Al–v_N(0)", "centre": "attractive", "energy_released_eV": {"HSE06": 3.65, "DD-r²SCAN": 4.25, "HISS": 4.16, "r²SCAN": 3.62}, "barrier_on_the_curves_eV": {"DD-r²SCAN": "over 2.5"}, "Marcus's_barrier_eV": {"HSE06": 1.07, "DD-r²SCAN": 1.57, "HISS": 1.37, "r²SCAN": 1.19}, "emitted_light_eV": {"HSE06": 2.3, "DD-r²SCAN": 2.87, "HISS": 2.75, "r²SCAN": 2.32}, "its_width_at_0_K_eV": {"HSE06": 0.56, "DD-r²SCAN": 0.56, "HISS": 0.57, "r²SCAN": 0.55}, "absorbed_light_that_frees_the_carrier_eV": {"HSE06": 4.89, "DD-r²SCAN": 5.56, "HISS": 5.54, "r²SCAN": 4.75}, "doubts_on_the_cross_section": "With the coupling at Li_Al–v_N(+1) instead, HSE06 gives 4.9e-24 cm². An attractive centre often captures much faster through its hydrogen-like states.", "direct_multiphonon_cross_section_at_300_K_cm²": {"HSE06": 5.8e-23, "DD-r²SCAN": "under 1e-24", "HISS": "under 1e-24", "r²SCAN": 2.5e-23}, "in_HSE06": {"coupling_eV_per_u½Å": 0.099, "coupling_taken_at": "Li_Al–v_N(0)", "Sommerfeld_factor_at_300_K": 11.0, "coefficient_at_300_K_cm³_per_s": 1.2e-15, "cross_section_cm²": {"150 K": 7.6e-24, "450 K": 6.1e-22}, "its_activation_energy_near_300_K_eV": 0.12}}, "hole_capture": {"reaction": "Li_Al–v_N(0) + h⁺ → Li_Al–v_N(+1)", "centre": "neutral", "energy_released_eV": {"HSE06": 1.94, "DD-r²SCAN": 2.4, "HISS": 2.46, "r²SCAN": 1.28}, "barrier_on_the_curves_eV": {"r²SCAN": 0.01}, "Marcus's_barrier_eV": {"HSE06": 0.08, "DD-r²SCAN": 0.21, "HISS": 0.2, "r²SCAN": 0.0}, "emitted_light_eV": {"HSE06": 0.71, "DD-r²SCAN": 1.09, "HISS": 1.08, "r²SCAN": 0.16}, "its_width_at_0_K_eV": {"HSE06": 0.52, "DD-r²SCAN": 0.55, "HISS": 0.57}, "absorbed_light_that_frees_the_carrier_eV": {"HSE06": 3.3, "DD-r²SCAN": 3.78, "HISS": 3.87, "r²SCAN": 2.59}, "doubts_on_the_cross_section": "The coupling along the line is very weak, as it is where symmetry forbids it, so other vibrations, or a band just past the edge, may carry the capture. With the coupling at Li_Al–v_N(0) instead, HSE06 gives 1.1e-19 cm².", "direct_multiphonon_cross_section_at_300_K_cm²": {"HSE06": 1e-17, "DD-r²SCAN": 3.1e-19, "HISS": 5.2e-19, "r²SCAN": 2.3e-16}, "its_range_among_the_hybrids_in_decades": 1.5, "in_HSE06": {"coupling_eV_per_u½Å": 0.0032, "coupling_taken_at": "Li_Al–v_N(+1)", "Sommerfeld_factor_at_300_K": 1.0, "coefficient_at_300_K_cm³_per_s": 9.7e-11, "cross_section_cm²": {"150 K": 8.5e-18, "450 K": 1.4e-17}, "its_activation_energy_near_300_K_eV": 0.02}}, "agreement_between_methods": {"the_level_lies": {"in the gap's lower half": "HSE06, DD-r²SCAN, HISS and r²SCAN"}, "the_lower_barrier_on_the_curves_is": {"the hole's": "HSE06, DD-r²SCAN, HISS and r²SCAN"}, "the_electron's_capture_is": {"inverted": "HSE06, DD-r²SCAN, HISS and r²SCAN"}, "the_hole's_capture_is": {"inverted": "HSE06, DD-r²SCAN, HISS and r²SCAN"}, "range_of_λ_among_the_hybrids_as_percent_of_its_mean": 7}, "atoms_in_HSE06": {"orbital_that_takes_the_carrier": "By Löwdin's projections at x = 0.5 and one k-point, which can make like atoms differ, it has 23% on Al2 (mostly p), 23% on Al1 (mostly p) and 11% on Al3 (mostly p), and 3% on the half of the atoms that is furthest from the defect.", "bonds_and_near_distances_that_change_most_Å_from_+1_to_0": ["Al2–Al3 3.985 → 3.448", "Al1–Al3 3.986 → 3.450", "Al3–N7 2.233 → 2.728", "Al1–Al2 3.809 → 3.357", "Al4–Al3 2.634 → 2.858", "Al5–N7 2.012 → 1.934", "N5–Al2 1.799 → 1.841", "N6–Al1 1.799 → 1.841", "Al1–N4 1.811 → 1.850"], "shortest_distances_between_a_vacancy's_neighbours_Å": ["Al–Li 3.69 → 3.42 (3.11 in the perfect crystal)", "Al–Li 3.69 → 3.42 (3.11 in the perfect crystal)", "Al–Al 3.81 → 3.36 (3.11 in the perfect crystal)", "Li–Al 3.88 → 3.50 (3.07 in the perfect crystal)", "Al–Al 3.99 → 3.45 (3.07 in the perfect crystal)", "Al–Al 3.99 → 3.45 (3.07 in the perfect crystal)"], "columns": "atom | place at x = 0, in Å from the defect's middle | move to x = 1, in Å | moments at x = 0 and 1, in μB | Bader charges likewise", "nearest_atoms": ["Li1 | -0.90 0.52 0.34 | 0.07 -0.04 -0.02 | 0.00 0.04 | 0.86 0.86", "N1 | -0.64 2.28 -0.38 | -0.01 0.00 0.00 | 0.00 0.01 | -2.45 -2.45", "N3 | -0.63 0.36 2.26 | -0.01 0.00 0.01 | 0.00 0.01 | -2.44 -2.45", "Al1 | 2.78 0.59 0.38 | -0.20 -0.14 -0.09 | 0.00 0.20 | 2.42 2.12", "Al2 | 0.88 -2.71 0.38 | 0.02 0.25 -0.09 | 0.00 0.21 | 2.42 2.11", "Al3 | 0.88 -0.51 -2.94 | 0.01 -0.01 0.39 | 0.00 0.14 | 2.46 2.33", "N4 | 2.46 0.37 2.15 | 0.00 0.00 -0.01 | 0.00 0.03 | -2.48 -2.49", "N5 | -0.67 -3.24 -0.36 | 0.02 0.03 0.01 | 0.00 0.02 | -2.49 -2.49", "N6 | 2.46 2.20 -0.36 | -0.01 -0.03 0.01 | 0.00 0.02 | -2.49 -2.49", "N7 | 0.90 -0.52 -5.18 | 0.00 0.00 -0.11 | 0.00 0.00 | -2.51 -2.49", "Al4 | -0.75 0.43 -4.79 | 0.06 -0.04 0.03 | 0.00 0.00 | 2.48 2.48", "Al5 | 0.90 -0.52 -7.19 | 0.00 0.00 -0.03 | 0.00 0.00 | 2.48 2.48"]}, "curves_in_HSE06": {"columns": "x | Q in u½Å | the cell's energy in eV above its own minimum, of Li_Al–v_N(+1) | of Li_Al–v_N(0). Brackets mark a point that the curve leaves out, as one charge's electrons are changing their state there or before it, and a dash one that wasn't obtained.", "points": ["-1.21 | -3.65 | 2.689 | (5.998)", "-0.97 | -2.91 | 1.469 | 4.467", "-0.69 | -2.07 | 0.649 | 3.174", "-0.36 | -1.09 | 0.160 | 2.066", "0.00 | 0.00 | 0.000 | 1.152", "0.25 | 0.75 | 0.068 | 0.672", "0.50 | 1.50 | 0.265 | 0.312", "0.75 | 2.26 | 0.588 | 0.082", "1.00 | 3.01 | 1.038 | 0.000", "1.33 | 4.00 | 1.816 | 0.159", "1.64 | 4.92 | (2.672) | 0.616", "1.95 | 5.85 | (3.563) | 1.392", "2.31 | 6.95 | – | (2.299)"]}, "host_crystal": {"primitive_cell_Å": ["3.1071 0.0000 0.0000", "-1.5536 2.6908 0.0000", "0.0000 0.0000 4.9789"], "supercell_matrix": [[-4, 0, 0], [1, -2, 2], [2, 5, 0]], "nearest_image_Å": 12.4, "means_over_directions_in_r²SCAN": {"optical_permittivity": 4.24, "static_permittivity": 8.23, "mean_longitudinal_optical_phonon_meV": 113}, "masses_of_one_band_and_valley_in_HSE06": {"electron": {"density_of_states": 0.3, "harmonic_mean": 0.3}, "hole": {"density_of_states": 1.6, "harmonic_mean": 0.64}}}, "run_times": ["HSE06 relaxation and search for lower electronic states in our DFT code, 3 runs (159 atoms): 19 to 26 s each on one H100.", "HSE06 in our DFT code: both charges' relaxations, the points of both curves, and the searches for lower electronic states (159 atoms): 105 s on one H100.", "HSE06 relaxation of the perfect supercell, and band edges in the primitive cell, in our DFT code (160 atoms): 16 s on one H200.", "HSE06 electron–phonon couplings with the band edges in our DFT code (159 atoms): 70 s on one H100.", "DD-r²SCAN in our DFT code: both charges' relaxations, the points of both curves, and the searches for lower electronic states (159 atoms): 131 s on one H100.", "DD-r²SCAN relaxation of the perfect supercell, and band edges in the primitive cell, in our DFT code (160 atoms): 17 s on one H200.", "HISS in our DFT code: both charges' relaxations, the points of both curves, and the searches for lower electronic states (159 atoms): 171 s on one H100.", "HISS relaxation of the perfect supercell, and band edges in the primitive cell, in our DFT code (160 atoms): 34 s on one H200.", "r²SCAN in our DFT code: both charges' relaxations, the points of both curves, and the searches for lower electronic states (159 atoms): 393 s on 32 vCPUs (Intel Xeon 6975P-C).", "r²SCAN relaxation of the perfect supercell, and band edges in the primitive cell, in our DFT code (160 atoms): 12 s on one H200."]}